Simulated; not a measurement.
{"formula": "LiNdGe2", "space_group": "Pnma", "property": "plasma frequency and Fermi velocity", "method": {"name": "r²SCAN", "program": "Our DFT code and BoltzTraP2 26.3.1", "known_error": "In our tests on 28 metals, its plasma frequencies missed the measured ones by 13% in the median and were mostly too high, most of all in the magnets Fe and FeSn, at 1.7 and 2.6 times the measured."}, "notes": ["BoltzTraP2 interpolated the bands from 750 irreducible k-points. The sums over the Fermi surface are at 300 K, without spin–orbit coupling. The plasma frequency is Drude's, unscreened. All electrons are taken to have one mean free path λ, which isn't calculated. Correlations that make electrons heavier are left out.", "The remaining notes are on the crystal's structure and ground state.", "Nd is calculated as trivalent, with its 4f electrons held in the core, so their moment and levels are left out. Its PAW file is pslibrary's, regenerated with an added f projector that was set by agreement with VASP."], "structure": {"cell": {"a": 7.842, "b": 3.941, "c": 10.694}, "sites": [["Li", "4c", 0.0093, 0.25, 0.1098], ["Nd", "4c", 0.3613, 0.25, 0.8648], ["Ge", "4c", 0.2772, 0.25, 0.5677], ["Ge", "4c", 0.3436, 0.25, 0.1831]], "relaxed_in": "r²SCAN", "starting_structure": "a measured one from the Crystallography Open Database"}, "values": {"plasma_frequency_eV": 2.56, "rms_fermi_velocity_1e5_m_per_s": 4.27, "resistivity_times_mean_free_path_1e-16_ohm_m2": 34.1, "lowest_plasma_frequency_eV": 1.93, "highest_plasma_frequency_eV": 3.4, "resistivity_times_mean_free_path_along_best_axis_1e-16_ohm_m2": 21.5, "resistivity_times_mean_free_path_along_worst_axis_1e-16_ohm_m2": 50.4}, "ground_state": {"method": "r²SCAN", "program": "our DFT code", "energy_above_hull_meV_per_atom": 0, "magnetic_order_without_4f_moments": "none"}, "notes_on_the_results": {"notes": ["The plasma frequency is 3.40 eV along b, 2.09 along a and 1.93 along c, with a root mean square of 2.56. On their own k-mesh, these sums have 0.28 states per eV and atom at the Fermi level.", "The resistivity times λ is 21.5 × 10⁻¹⁶ Ω m² along b, 46.1 along a and 50.4 along c, with a harmonic mean of 34.1."]}, "run_times": {"this_property": ["Our DFT code, r²SCAN single point with band energies, 7 runs (16 atoms, 144 k-points): from 10 s (bands at 54 k-points) to 54 s (bands at 750 k-points) on 16 vCPUs (AMD EPYC), summing to 3.2 min.", "BoltzTraP2, band interpolation and Boltzmann transport, 4 runs (16 atoms, 5 bands): from 2 s (54 irreducible k-points) to 5 s (750 irreducible k-points) on 4 vCPUs (AMD EPYC), summing to 13 s.", "Together these used 52 vCPU-minutes."]}}